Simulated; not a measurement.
{"formula": "La6PdAu2C", "space_group": "P2_1/c", "property": "orbital make-up of the electronic states", "method": {"name": "r²SCAN, with Löwdin's projections of the states", "program": "our DFT code", "known_error": "In our tests on 61 crystals, our DFT code and VASP agreed within 0.05 eV on a centre and 1 point on a share nine times in ten, but another choice of orbitals often changes a share by 10 to 60% of itself, and typically moves a centre by 0.1 eV, or by 0.3 for an early metal's d and 0.7 for a metal's p."}, "notes": ["Our DFT code projects the states on free atoms' orbitals, made orthogonal by Löwdin's method, and our own script averages over energy, so counts and shares are approximate.", "A shell's centre is the mean energy of the middle 80% of its filled states, over all its element's atoms, and its marks are the means around their 10% and 90% points. Its count includes its share of the bonds, so a formally empty shell has one too.", "Energies are from the Fermi level, and states are counted down to −12 eV, or −17 for La 5d and C 2p. A shell may have gaps between its marks, so its centre is a mean and needn't be a level. Weight in a distant band can pull a mark far out, and the centre too.", "Densities of states are of both spins, and are converged to about 5%, except beside narrow peaks and in dips. Those at the Fermi level are averaged over about 0.1 eV, so beside a steep edge they take in its tail.", "The rest of the states lies in shells that aren't named, such as most elements' outer s, or in no orbital, as between the atoms. Most metals' empty p shells aren't projected on, so their neighbours' counts and shares take in part of that weight.", "The d shell of La is wide enough to take in part of the neighbours' states, so its weight in the filled states and at the Fermi level can be too high.", "The f shell of La is empty in the free atom, so its count is mixed in from other states, and its weight in the filled states and at the Fermi level depends much on the projection.", "These states are calculated without spin–orbit coupling, which would split Au 5d."], "values": {"filled_shells": {"La 5d": {"electrons_per_atom": 2.1, "centre_eV": -1.76, "lower_mark_eV": null, "upper_mark_eV": -0.2}, "La 4f": {"electrons_per_atom": 0.2, "centre_eV": -1.8, "lower_mark_eV": -4.9, "upper_mark_eV": -0.2}, "Pd 4d": {"electrons_per_atom": 9.2, "centre_eV": -3.73, "lower_mark_eV": -3.9, "upper_mark_eV": -3.5}, "Au 5d": {"electrons_per_atom": 9.5, "centre_eV": -4.91, "lower_mark_eV": -5.1, "upper_mark_eV": -4.7}, "C 2p": {"electrons_per_atom": 3.1, "centre_eV": -1.86, "lower_mark_eV": -2.8, "upper_mark_eV": -0.9}}, "states_at_the_fermi_level_per_eV_per_atom": 0.94, "mean_states_per_eV_per_atom_in_ranges_from_the_fermi_level": {"−1.5 to 0 eV": 0.71, "−0.3 to 0 eV": 0.95, "0 to 0.3 eV": 0.81, "0 to 1.5 eV": 1.22}, "shares_at_the_fermi_level_percent": {"La 5d": 72, "La 4f": 6, "C 2p": 2, "Au 5d": 1, "Pd 4d": 1, "the rest": 17}, "states_at_the_fermi_level_per_eV_per_atom_of_its_element": {"La 5d": 1.13, "La 4f": 0.099, "Pd 4d": 0.13, "Au 5d": 0.067, "C 2p": 0.19}}, "structure": {"cell": {"a": 7.061, "b": 7.737, "c": 12.72, "beta": 123.04}, "sites": [["La", "4e", 0.1398, 0.0365, 0.267], ["La", "4e", 0.2645, 0.6736, 0.0669], ["La", "4e", 0.3953, 0.207, 0.0588], ["Pd", "2a", 0, 0, 0], ["Au", "4e", 0.3072, 0.0942, 0.7604], ["C", "2d", 0.5, 0, 0.5]], "relaxed_in": "r²SCAN", "starting_structure": "a calculated one from the Alexandria database"}, "ground_state": {"method": "r²SCAN", "program": "our DFT code", "energy_above_hull_meV_per_atom": 47, "magnetic_order": "none"}, "notes_on_the_results": {"notes": ["Part of La 5d lies far down, among the s bands, which pull its lower mark down to −5.0 eV, so that isn't given as a value.", "Within 1.5 eV of the Fermi level the density of states, per eV and atom and averaged over about 0.1 eV, is highest (1.54) at +1.15 eV. Within 1.5 eV of the Fermi level it is lowest (0.36) at −1.35 eV."]}, "run_times": {"this_property": ["Our DFT code, r²SCAN single point with density of states (20 atoms, 100 k-points, 630-point k-mesh for the density of states): 1.8 min on 16 vCPUs (AMD EPYC)."]}}